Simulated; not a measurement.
{"formula": "Ca2Pt2Sb", "space_group": "C2/c", "property": "relaxed structure and formation energy", "method": {"name": "r²SCAN", "program": "our DFT code", "known_error": "On compounds other than oxides and halides in our tests, it missed measured formation enthalpies by 0.06 eV per atom and volumes by 1.6% on average. Its competing phases and elements may have used any of our builds. Put on one zero, their energies agreed within 0.13 meV per atom in nine of ten, but about one magnetic run in fifty ended in another state."}, "notes": ["A learned potential took the relaxation's first steps, and DFT finished it. No distortion of lower symmetry was looked for, except any that an order of spins or orbitals brings, so the crystal may be unstable against one.", "The values with spin–orbit coupling rest on a further run, with no atom moved. All the others leave it out. In our tests on six compounds, our DFT code and VASP differed by 0.01 eV per atom on average in the coupling's effect on the formation energy.", "The hull is built from a list of measured and predicted phases of these elements, in the same method. Most of those were relaxed by a learned potential and then loosely by DFT, which in a few left the potential's cell as it was.", "In our tests the cohesive energies of 22 transition metals missed by 0.4 eV per atom on average, and a compound carries its elements' errors in proportion.", "The states at the Fermi level are averaged over about 0.1 eV.", "The formation energy is relative to fcc Ca, fcc Pt and rhombohedral Sb.", "Our list of phases has no other structure of this formula, so none was compared."], "values": {"formation_energy_eV_per_atom": -1.073, "energy_above_hull_meV_per_atom": 22, "cohesive_energy_eV_per_atom": 4.69, "band_gap_eV": 0.0, "states_at_fermi_level_per_eV_per_atom": 0.39, "unenhanced_sommerfeld_coefficient_mJ_per_K2_per_mol_of_atoms": 0.92, "density_g_per_cm3": 8.82, "volume_Å3_per_atom": 22.3, "magnetic_order": "none", "formation_energy_with_spin_orbit_eV_per_atom": -1.04, "band_gap_with_spin_orbit_eV": 0.0, "states_at_fermi_level_with_spin_orbit_per_eV_per_atom": 0.4, "dimensions_of_bonding": 3, "is_polar": false, "nearest_neighbours_Å": {"Pt–Pt": 2.67, "Pt–Sb": 2.68, "Ca–Pt": 3.01}, "neighbours": {"Ca": "6 Pt at 3.01 to 3.20 Å, 4 Sb at 3.26 to 3.48 Å and 5 Ca at 3.58 to 3.79 Å", "Pt": "2 Pt at 2.67 and 3.04 Å, 2 Sb at 2.68 and 2.77 Å and 6 Ca at 3.01 to 3.20 Å", "Sb": "4 Pt (2 at 2.68 and 2 at 2.77 Å) and 8 Ca at 3.26 to 3.48 Å [distorted icosahedron]"}, "lowest_mixture_of_other_formulas": [{"formula": "CaPt2", "space_group": "Fd-3m", "share_of_atoms": 0.4, "formation_energy_eV_per_atom": -1.024, "structure_is_from": "the Materials Project"}, {"formula": "Ca3PtSb2", "space_group": "Pnma", "share_of_atoms": 0.4, "formation_energy_eV_per_atom": -1.169, "structure_is_from": "Alexandria"}, {"formula": "CaPtSb", "space_group": "Pnma", "share_of_atoms": 0.2, "formation_energy_eV_per_atom": -1.086, "structure_is_from": "the Materials Project"}], "energy_above_that_mixture_meV_per_atom": 22}, "structure": {"cell": {"a": 9.897, "b": 5.629, "c": 8.241, "beta": 103.73}, "sites": [["Ca", "8f", 0.1509, 0.1448, 0.1528], ["Pt", "8f", 0.1334, 0.3731, 0.4909], ["Sb", "4e", 0, 0.6676, 0.25]], "relaxed_in": "r²SCAN", "before_relaxation": {"source": "a calculated one, made by putting other elements into a structure from the Materials Project or the Crystallography Open Database and relaxing it with the learned potential PET-OMat", "space_group": "C2/c", "cell": {"a": 9.939, "b": 5.668, "c": 8.352, "beta": 104.18}, "sites": [["Ca", "8f", 0.151, 0.145, 0.153], ["Pt", "8f", 0.1332, 0.3703, 0.4946], ["Sb", "4e", 0, 0.6617, 0.25]]}}, "notes_on_the_results": {"notes": ["The relaxed crystal is itself among the listed phases, one from OQMD.", "No lower state came from starting with parallel spins."]}, "run_times": {"relaxation_and_ground_state": ["The learned potential PET-MAD, first guess at the structure, which DFT may not use (10 atoms): 9 s on 4 vCPUs (Intel Xeon).", "Our DFT code, r²SCAN single point, 2 runs (10 atoms): 9 s (160 k-points, light settings) and 16 s (48 k-points, spin-polarised) on 4 vCPUs (AMD EPYC).", "Our DFT code, r²SCAN single point, 3 runs (10 atoms): from 9 s (160 k-points, spin-polarised, light settings) to 14 s (405 k-points) on 16 vCPUs (AMD EPYC), summing to 34 s.", "Our DFT code, r²SCAN relaxation (10 atoms, 192 k-points, 7 steps): 15 s on 16 vCPUs (AMD EPYC).", "Our DFT code, r²SCAN single point with band energies (10 atoms, 200 k-points, bands at 297 k-points): 24 s on 16 vCPUs (AMD EPYC).", "Our DFT code, r²SCAN single point with density of states (10 atoms, 90 k-points, 720-point k-mesh for the density of states): 14 s on 16 vCPUs (AMD EPYC).", "Our DFT code, r²SCAN+SOC single point with density of states (10 atoms, 90 k-points, 720-point k-mesh for the density of states): 51 s on 16 vCPUs (AMD EPYC).", "Together these used 39 vCPU-minutes."]}}